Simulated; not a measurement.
{"formula": "Sr4Ti3VO12", "space_group": "I4/mmm", "property": "a calculation that gave no result", "of": {"calculation": "magnetocrystalline anisotropy", "settings": {"functional": "r2SCAN", "self-consistent": false}}, "method": {"name": "magnetocrystalline anisotropy, for the crystal as relaxed in r²SCAN+U (U = 1.4 eV on Ti and 1 eV on V)", "program": "dft"}, "notes": ["The remaining notes are on the crystal's structure and ground state.", "r²SCAN+U can choose the wrong magnetic order, or give one to a crystal that really has none.", "A U can give moments to a compound with one d electron that really has none, as it does the metal SrVO₃, and VO₂, whose ions really pair.", "With a U, an order of the d orbitals can distort a crystal far more than it really does."], "caution": "The crystal's structure or ground state is in some doubt; see the notes after the results.", "structure": {"cell": {"a": 7.781, "c": 7.817}, "sites": [["Sr", "8f", 0.25, 0.25, 0.25], ["Ti", "2a", 0, 0, 0], ["Ti", "4c", 0, 0.5, 0], ["V", "2b", 0, 0, 0.5], ["O", "4d", 0, 0.5, 0.25], ["O", "4e", 0, 0, 0.2495], ["O", "8i", 0.251, 0, 0], ["O", "8j", 0.2531, 0.5, 0]], "relaxed_in": "r²SCAN+U (U = 1.4 eV on Ti and 1 eV on V)", "starting_structure": "a calculated one from the Alexandria database"}, "ground_state": {"method": "r²SCAN+U", "program": "dft", "energy_above_hull_meV_per_atom": 5, "magnetic_order": "antiferromagnetic", "kind_of_order_is_decided_in_this_method": false}, "notes_on_the_results": {"notes": ["The anisotropy is not settled, since the spins' response to spin–orbit coupling could not be solved in second variation. Self-consistent runs, which don't need that response, weren't made.", "The remaining notes are on the crystal's structure and ground state.", "The crystal's structure is within 0.1 Å of space group Im-3m.", "The crystal's relaxation began in space group Im-3m with 20 atoms in the primitive cell, and didn't keep that symmetry.", "The magnetic order is undecided, since the lowest states are too close to rank with confidence.", "The gap depends on the order: in r²SCAN+U and on the same k-points, another state, with a net moment of 1.0 μB per formula unit, has a gap that is 0.16 eV narrower."]}, "run_times": {"this_calculation": ["r²SCAN single point with force-theorem magnetic anisotropy, stopped by an error (40 atoms, 32 k-points, spin-polarised): 79 s on 16 vCPUs (AMD EPYC).", "r²SCAN single point (40 atoms, 32 k-points, spin-polarised): 34 s on 16 vCPUs (AMD EPYC).", "pymatgen, Ewald sums of magnetic dipoles: 1 s on 4 vCPUs (Intel Xeon).", "Together these used 30 vCPU-minutes."]}}